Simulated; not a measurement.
{"formula": "Hf4Ru5In", "space_group": "P4/mmm", "property": "Mössbauer parameters", "of": {"nucleus": "99Ru"}, "method": {"name": "r²SCAN", "program": "dft", "known_error": "In our tests its isomer shifts missed 11 measured ones by 0.06 mm/s on average, of a range of 1.9."}, "notes": ["The parameters are for atoms at rest. Velocities are for the γ ray of 89.4 keV. The coupling is eQVzz, for the excited level's tabulated quadrupole moment Q of +231 mb (Stone, IAEA, INDC(NDS)-0833, 2021). A site's number counts its element's sites in the structure's order.", "The isomer shift is against Ru metal, from the density at the nucleus by a straight line that is fitted to the measured shifts of 11 sites. Four of those are complex ions, which we calculated in salts of our own choice. We haven't compared this nucleus's calculated couplings with measured ones.", "Spin–orbit coupling is left out, which can move the gradients at and beside Hf and In. In our tests it moved some heavy elements' by next to nothing, and Bi's in Bi₂Se₃ by over half."], "values": {"sites": {"Ru1": {"isomer_shift_mm_per_s": -0.11, "quadrupole_coupling_mm_per_s": -0.14, "Vzz_1e21_V_per_m2": -1.79, "asymmetry": 0, "Vzz_axis": "along c"}, "Ru2": {"isomer_shift_mm_per_s": -0.1, "quadrupole_coupling_mm_per_s": -0.07, "Vzz_1e21_V_per_m2": -0.85, "asymmetry": 0, "Vzz_axis": "along c"}, "Ru3": {"isomer_shift_mm_per_s": -0.42, "quadrupole_coupling_mm_per_s": -0.33, "Vzz_1e21_V_per_m2": -4.25, "asymmetry": 0, "Vzz_axis": "along c"}}, "mean_isomer_shift_mm_per_s": -0.23}, "structure": {"cell": {"a": 3.234, "c": 16.04}, "sites": [["Hf", "2g", 0, 0, 0.1014], ["Hf", "2g", 0, 0, 0.3043], ["Ru", "1c", 0.5, 0.5, 0], ["Ru", "2h", 0.5, 0.5, 0.1991], ["Ru", "2h", 0.5, 0.5, 0.3971], ["In", "1b", 0, 0, 0.5]], "relaxed_in": "r²SCAN", "starting_structure": "a calculated one from the Open Quantum Materials Database"}, "ground_state": {"method": "r²SCAN", "program": "dft", "energy_above_hull_meV_per_atom": 12, "magnetic_order": "none"}, "notes_on_the_results": {"notes": ["At Ru1, a coarser mesh of k-points changes the quadrupole coupling by 0.01 mm/s.", "At Ru2, a coarser mesh of k-points changes the quadrupole coupling by 0.01 mm/s.", "By Löwdin's projections, Ru1's d orbitals hold 7.43 electrons, and dxy + dx²−y² − (dxz + dyz)/2 − dz² is 0.00, with z along the axis of Vzz; Ru2's d orbitals hold 7.41 electrons, and dxy + dx²−y² − (dxz + dyz)/2 − dz² is +0.02, with z along the axis of Vzz; Ru3's d orbitals hold 7.53 electrons, and dxy + dx²−y² − (dxz + dyz)/2 − dz² is −0.07, with z along the axis of Vzz. These counts move charge from anions to cations, so they compare only between sites with like neighbours, and to about 0.03 electron. A positive imbalance makes Vzz more positive, but uneven p orbitals, which aren't counted, often outweigh it."]}, "run_times": {"this_property": ["r²SCAN single point with electric field gradients, 2 runs (10 atoms): 9 s (1,176 k-points) and 28 s (2,352 k-points) on 16 vCPUs (AMD EPYC).", "r²SCAN single point (10 atoms, 512 k-points): 34 s on 4 vCPUs (AMD EPYC).", "Together these used 12 vCPU-minutes."]}}